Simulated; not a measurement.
{"formula": "LiMo2O5(AsO4)", "space_group": "Pmmn", "property": "relaxed structure and formation energy", "method": {"name": "r²SCAN", "program": "dft", "known_error": "On oxides and halides in our tests, it missed measured formation enthalpies by 0.07 eV per atom and volumes by 1% on average. Its competing phases and elements may have used any of our builds. Put on one zero, their energies agreed within 0.13 meV per atom in nine of ten, but about one magnetic run in fifty ended in another state."}, "notes": ["The hull is built from a list of measured and predicted phases of these elements, in the same method. Most of those were relaxed by a learned potential and then loosely by DFT, which in a few left the potential's cell as it was.", "In our tests the cohesive energies of 22 transition metals missed by 0.4 eV per atom on average, and a compound carries its elements' errors in proportion.", "A label such as O1 counts that element's sites, in the structure's order.", "The formation energy is relative to bcc Li, bcc Mo, black As (not its usual form) and O₂ molecules.", "Our list of phases has no other structure of this formula, so none was compared.", "In a wide-gap oxide of Ti, V, Nb, Ta, Mo or W, the gap in r²SCAN is typically 0 to 15% below the measured edge of absorption, by our tests."], "caution": "Some of these results are doubtful; see the notes after them.", "structure": {"origin_choice": 2, "cell": {"a": 5.462, "b": 7.585, "c": 8.892}, "sites": [["Li", "2a", 0.25, 0.25, 0.1082], ["Mo", "4e", 0.25, 0.0398, 0.7617], ["As", "2b", 0.25, 0.75, 0.4566], ["O", "2a", 0.25, 0.25, 0.883], ["O", "4e", 0.25, 0.562, 0.5592], ["O", "4f", 0.007, 0.25, 0.6459], ["O", "8g", 0.0055, 0.5683, 0.8348]], "relaxed_in": "r²SCAN", "before_relaxation": {"source": "a measured one from the Crystallography Open Database", "space_group": "Pmmn", "origin_choice": 2, "cell": {"a": 5.435, "b": 7.599, "c": 8.938}, "sites": [["Li", "2a", 0.25, 0.25, 0.104], ["Mo", "4e", 0.25, 0.041, 0.7602], ["As", "2b", 0.25, 0.75, 0.4567], ["O", "2a", 0.25, 0.25, 0.885], ["O", "4e", 0.25, 0.5632, 0.5586], ["O", "4f", 0.0084, 0.25, 0.6469], ["O", "8g", 0.0061, 0.5682, 0.8326]]}}, "values": {"formation_energy_eV_per_atom": -1.914, "energy_above_hull_meV_per_atom": 19, "cohesive_energy_eV_per_atom": 5.09, "band_gap_eV": 3.1, "gap_is_direct": true, "least_direct_gap_eV": 3.1, "density_g_per_cm3": 3.77, "volume_Å3_per_atom": 14.17, "magnetic_order": "none", "dimensions_of_bonding": 3, "is_polar": false, "nearest_neighbours_Å": {"As–O": 1.67, "Mo–O": 1.7, "Li–O": 2.0}, "neighbours": {"Li": "5 O (1 at 2.00 and 4 at 2.03 Å) [LiO₅ square pyramid]", "Mo": "6 O (2 at 1.70, 2 at 1.93 to 1.96 and 2 at 2.32 Å, the nearest two 104° apart) [MoO₆ octahedron, uneven bonds, angles 70 to 104°]", "As": "4 O (2 at 1.67 and 2 at 1.69 Å) [AsO₄ tetrahedron, angles 107 to 115°]", "O1": "2 Mo at 1.93 Å and 1 Li at 2.00 Å", "O2": "1 As at 1.69 Å and 1 Mo at 1.96 Å (As–O–Mo 146°)", "O3": "1 As at 1.67 Å and 2 Mo at 2.32 Å", "O4": "1 Mo at 1.70 Å and 1 Li at 2.03 Å"}, "shortest_distances_of_other_pairs_Å": {"Mo–Mo": 3.19, "Li–Mo": 3.47}, "lowest_mixture_of_other_formulas": [{"formula": "MoO3", "space_group": "P2_1/c", "share_of_atoms": 0.615, "formation_energy_eV_per_atom": -2.069, "structure_is_from": "the Materials Project"}, {"formula": "LiAsO3", "space_group": "R-3", "share_of_atoms": 0.385, "formation_energy_eV_per_atom": -1.716, "structure_is_from": "the Materials Project"}], "energy_above_that_mixture_meV_per_atom": 19}, "measured": ["Measured at 298 K: a = 5.435 Å, b = 7.599 Å and c = 8.938 Å (Hajji et al., Acta Crystallographica C, 2005; COD 2014783). The relaxed volume is 0.2% smaller. In the measured cell, the relaxed fractional coordinates put every atom within 0.04 Å of its measured place.", "Measured: volume 14.20 Å³/atom (298 K, diffraction)."], "notes_on_the_results": {"notes": ["A learned potential took the relaxation's first steps, and DFT finished it. Its relaxation looked for no distortion of lower symmetry, except any that an order of spins or orbitals brings. A separate calculation of its harmonic phonons, in the same method, gave an imaginary mode. That may mean that the crystal would distort at 0 K. These values are for the structure as given.", "Through its 5 O, Li shares corners with 6 Mo. Through its 6 O, Mo shares a face with 1 Mo, and corners with 3 Li and 3 As. Through its 4 O, As shares corners with 6 Mo.", "The MoO₃ in the mixture lies 28 meV per atom below a measured form, which is in space group Pnma (COD 9014987).", "The relaxed crystal is itself among the listed phases, one from the Materials Project, and the Materials Project or the COD lists a sample in its space group.", "No moments survive from a start with parallel spins.", "The band gap is direct, at a point near k = (0, 0.43, 0.48). The valence bands are as high at Γ, to within 0.01 eV. Here k is in the reciprocal axes of the conventional cell."]}, "run_times": {"relaxation_and_ground_state": ["The learned potential PET-MAD, first guess at the structure, which DFT may not use (26 atoms): 16 s on 4 vCPUs (Intel Xeon).", "r²SCAN single point (26 atoms, 24 k-points, spin-polarised): 23 s on 4 vCPUs (AMD EPYC).", "r²SCAN single point (26 atoms, 120 k-points): 10 s on 16 vCPUs (AMD EPYC).", "r²SCAN relaxation (26 atoms, 24 k-points, 6 steps): 15 s on 16 vCPUs (AMD EPYC).", "r²SCAN single point with band energies (26 atoms, 24 k-points, bands at 55 k-points): 12 s on 16 vCPUs (AMD EPYC).", "r²SCAN single point with band energies, 2 runs (26 atoms, 24 k-points): 16 s (bands at 17 k-points) and 18 s (bands at 16 k-points) on 4 vCPUs (AMD EPYC).", "Together these used 15 vCPU-minutes."]}}